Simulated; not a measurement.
{"property": "capture of carriers at a defect's level", "host": "Hf₀.₅Zr₀.₅O₂ in hafnia's polar orthorhombic form, with Hf and Zr in alternate (001) planes", "formula": "HfZrO4", "space_group": "Pc", "defect": "La on a site of Hf next to N on a site of O", "symbol": "La_Hf–N_O", "level": "(-1/-2)", "lies_on": "site 4 of O's 4 kinds (2 Hf and 2 Zr at a mean 2.19 Å in the crystal)", "series": ["Capture at the levels of La_Hf–N_O in Hf₀.₅Zr₀.₅O₂ in hafnia's polar orthorhombic form, with Hf and Zr in alternate (001) planes", "Capture at the (-1/-2) level of La_Hf in Hf₀.₅Zr₀.₅O₂ in hafnia's polar orthorhombic form, with Hf and Zr in alternate (001) planes, alone and with a neighbouring defect", "Capture at the (-1/-2) level of N_O in Hf₀.₅Zr₀.₅O₂ in hafnia's polar orthorhombic form, with Hf and Zr in alternate (001) planes, alone and with a neighbouring defect"], "method": "Every value is calculated by DFT, and not measured, in our plane-wave PAW DFT code. Each is under its method's name: the screened hybrid HSE06; DD-r²SCAN, which is r²SCAN with a share of 1/ε∞ = 0.205 of unscreened exact exchange; the middle-range hybrid HISS; or plain r²SCAN, whose gap is too narrow. The cell has 144 sites, on r²SCAN's lattice, with one mean-value k-point and smooth cutoffs centred on 510 eV (HSE06 and HISS) and 540 eV (DD-r²SCAN and r²SCAN). Each charge's start came from a search of many sites, shapes and spins in r²SCAN and HSE06, on an earlier build. HSE06 relaxed those starts. To find two states that a downhill path joins, one charge's structure is then given the other charge and relaxed. Each method relaxed both states at those spins, and followed each along the line through the minima, with closed shells kept unpolarised. Lower electronic states were searched for at both minima's structures, and not at the other points. The points take a looser SCF tolerance than the default, which moved a test's energy by under 0.2 meV. Where the carrier leaves its orbital on the defect, the difference of the two curves is extended as a straight line. Levels have Kumagai and Oba's correction (Phys. Rev. B 89, 195205), and count from that method's own band edges. The ions beyond the cell are added, as a second vibration that a point charge displaces, to the relaxation energies, Huang–Rhys factors, light, barriers and cross-sections. Cross-sections follow Alkauskas, Yan and Van de Walle (Phys. Rev. B 90, 075202), on each method's anharmonic curves. All take HSE06's electron–phonon coupling with the bands within 26 meV of the edge, uncorrected for the cell's charge, and a point charge's Sommerfeld factor at HSE06's harmonic mean mass. That analysis is by our own code. There is no spin–orbit coupling, dispersion term, vibrational entropy or narrowing of the gap by vibrations.", "lab_check": {"result": "This kind missed most of the marks that were set before it was compared with measurements. Only its levels passed. The figures are HSE06's, mostly for Si, Ge and GaN, and no gate oxide or silicon nitride was checked.", "levels": "Passed in HSE06 and DD-r²SCAN, and missed in the other two. 55 of 57 were found, and missed by 0.13 eV on average (10% of the gap), and by up to 0.67. DD-r²SCAN's missed by 0.13, HISS's by 0.18 and r²SCAN's by 0.28. Differences within a host missed by 0.14 eV, which is 90% of their mean size, though those over 0.2 eV had the right sign in 93% of pairs. The only three in oxides (Ga₂O₃ and ZnO) were all about 0.4 eV too shallow (34 to 71% of their depth). HSE06's gaps of GaN and AlN are 8% too narrow, and the other hybrids' 5 to 16% too wide. Oxides' gaps may be further off.", "relaxation_energies": "Missed. 20 were too large by 0.17 eV on average (53% of the measured mean), as an offset and not a factor, and the other hybrids' were larger still. In GaN about 0.07 eV of that comes from how the measured ones are defined. Changes within a host were good to 28%, and those over 0.1 eV had the right sign in 96% of pairs. Ten phonon energies were 37% too low, largely as they leave out the ions beyond the cell.", "light": "Missed. All 16 energies were too low, by 0.45 eV on average (17%; DD-r²SCAN's missed by 12% and HISS's by 11%) and by up to 1.3 in ZnO, though changes over 0.2 eV within a host all had the right sign. Ten widths in GaN were within 11% on average, but their order was unreliable.", "cross_sections": "Missed badly. 30 of 44 got a value. The 16 that release under three times their relaxation energy were off by a median factor of 10, and by up to 10⁵. The other 14 were off by a median factor of about 6,000, and by up to 10¹⁰ or more, nearly all too low, as were all 7 at attractive centres.", "barriers": "Missed. The cross-sections' own had a value for only 11, which missed by 0.02 eV on average, or as much as their size. Of the 16 classical barriers on the curves, 8 were under 0.1 eV, and the rest were 0.12 to 2.3 eV. So a high barrier or a small cross-section here doesn't show that the real capture is slow."}, "known_error": "A random sample, of 69 levels of 25 defects, was repeated in HSE06 in a cell about twice as large, at one k-point. In gaps over 2 eV the levels moved by 0.3% of the gap on average, the relaxation energies by 1.5% of their mean and the barriers by 5% of theirs. In narrower gaps those were 1.3%, 7% and 27%, the last mostly in a few cases. Cross-sections typically moved under twofold, but at worst by over 10⁵ (in Ge). By the later, fuller set of those repeats, about one in nine distances between the minima, and one in seven Huang–Rhys factors, moved by 10% or more. Searching 26 crossings in all coordinates changed their barriers by about 20% of their mean, and lowered 5 by over 0.1 eV. In a small cell, VASP's HSE06 repeated 172 sums of the two relaxation energies to 0.3% of their mean in the wider gaps, and to 0.5% in the narrower. In one more it ended in another electronic state, and was 55% higher. A barrier that rests on an extended curve is rough. Searching 61 defects again, with three times the random moves, found a lower state at 7 of their 183 stable charges (4%).", "definitions": "Q is the mass-weighted distance along the straight line from the higher charge's minimum (x = 0) to the lower's (x = 1). A charge's relaxation energy is its energy at the other's structure above its own minimum. Its phonon energy is from the cell's curvature along Q about that minimum, and its Huang–Rhys factor counts the phonons in its relaxation. A barrier on the curves is the least classical energy at which the two states meet, with the carrier at its band's edge. Tunnelling or a crossing off the line can make a real activation energy far lower, and a repulsive centre's field adds to it. Marcus's is (released − λ)²/4λ, for the mean relaxation energy λ, where the two are within twofold. A capture is inverted if it releases more than the final charge's relaxation energy. Light's energies are vertical ones, between the level and that band's edge. They're given where they lie in the gap and both charges keep the carrier on the defect, and don't show that it glows. A width is at half height, for a Gaussian. It takes one vibration along the line for all those in the cell, and so is narrower than they would give wherever soft and stiff ones both take part. A cross-section is for direct capture by many phonons alone, into one final structure, and is the coefficient over √(3kT/m), with the density-of-states mass. It leaves out capture through excited or hydrogen-like states, other vibrations, Auger capture and light, so a real one can be far larger. The carrier is taken to be in its band, though many oxides trap holes by themselves. A host's atom between the sites, with an empty site beside it, has sometimes just swung aside by about 1 Å, with its bonds whole. A small v is a vacancy.", "notes_with_values_in_HSE06_unless_they_name_another_method": ["In this host HSE06 traps a hole with no defect, about 0.35 eV from its band's edge. So a defect binds one only by as much as its level is deeper than that.", "Some of these results are doubtful; see the notes after them."], "band_gap_eV": {"HSE06": 5.62, "DD-r²SCAN": 6.33, "HISS": 6.49, "r²SCAN": 4.47}, "level_above_valence_band_eV": {"HSE06": 2.19, "DD-r²SCAN": 2.66, "HISS": 2.9, "r²SCAN": 1.5}, "distance_between_the_minima_u½Å": {"HSE06": 2.61, "DD-r²SCAN": 2.64, "HISS": 2.68, "r²SCAN": 2.49}, "longest_move_of_an_atom_Å": {"HSE06": 0.12, "DD-r²SCAN": 0.12, "HISS": 0.12, "r²SCAN": 0.11}, "part_of_each_relaxation_energy_from_ions_beyond_the_cell_eV": 0.29, "states": [{"charge": -1, "net_spin_μB": 1, "structure_in_HSE06": "One La lies on a 7-fold site of Hf, with 7 O at 2.21 to 2.98 Å and 1 N at 2.46 Å. One N lies on a 4-fold site of O, with 1 Hf at 2.15 Å, 2 Zr at 2.22 to 2.26 Å, 1 La at 2.46 Å and 5 O at 2.49 to 2.73 Å. Those two atoms are 2.46 Å apart.", "relaxation_energy_eV": {"HSE06": 1.05, "DD-r²SCAN": 1.1, "HISS": 1.17, "r²SCAN": 0.92}, "phonon_energy_meV": {"HSE06": 30, "DD-r²SCAN": 31, "HISS": 31, "r²SCAN": 29}, "Huang_Rhys_factor": {"HSE06": 29.0, "DD-r²SCAN": 30.0, "HISS": 32.0, "r²SCAN": 25.0}}, {"charge": -2, "net_spin_μB": 0, "structure_in_HSE06": "One La lies on a 7-fold site of Hf, with 7 O at 2.25 to 3.02 Å and 1 N at 2.43 Å. One N lies on a 4-fold site of O, with 1 Hf at 2.07 Å, 2 Zr at 2.07 to 2.15 Å, 1 La at 2.43 Å and 1 O at 2.54 Å. Those two atoms are 2.43 Å apart.", "relaxation_energy_eV": {"HSE06": 1.08, "DD-r²SCAN": 1.11, "HISS": 1.17, "r²SCAN": 0.98}, "phonon_energy_meV": {"HSE06": 32, "DD-r²SCAN": 33, "HISS": 33, "r²SCAN": 32}, "Huang_Rhys_factor": {"HSE06": 28.0, "DD-r²SCAN": 29.0, "HISS": 30.0, "r²SCAN": 25.0}}], "electron_capture": {"reaction": "La_Hf–N_O(-1) + e⁻ → La_Hf–N_O(-2)", "centre": "repulsive", "energy_released_eV": {"HSE06": 3.43, "DD-r²SCAN": 3.67, "HISS": 3.59, "r²SCAN": 2.97}, "Marcus's_barrier_eV": {"HSE06": 1.31, "DD-r²SCAN": 1.49, "HISS": 1.25, "r²SCAN": 1.06}, "emitted_light_eV": {"HSE06": 2.35, "DD-r²SCAN": 2.56, "HISS": 2.42, "r²SCAN": 1.98}, "its_width_at_0_K_eV": {"HSE06": 0.51, "DD-r²SCAN": 0.52, "HISS": 0.53, "r²SCAN": 0.5}, "absorbed_light_that_frees_the_carrier_eV": {"HSE06": 4.48, "DD-r²SCAN": 4.77, "HISS": 4.76, "r²SCAN": 3.89}, "doubts_on_the_cross_section": "In HSE06 the capture releases over three times its relaxation energy, where one vibration gives far too little, and other routes usually take over.", "direct_multiphonon_cross_section_at_300_K_cm²": {"HSE06": "under 1e-24", "DD-r²SCAN": "under 1e-24", "HISS": "under 1e-24", "r²SCAN": "under 1e-24"}, "in_HSE06": {"coupling_eV_per_u½Å": 0.0022, "coupling_taken_at": "La_Hf–N_O(-2)", "Sommerfeld_factor_at_300_K": 0.015}}, "hole_capture": {"reaction": "La_Hf–N_O(-2) + h⁺ → La_Hf–N_O(-1)", "centre": "attractive", "energy_released_eV": {"HSE06": 2.19, "DD-r²SCAN": 2.66, "HISS": 2.9, "r²SCAN": 1.5}, "barrier_rests_on_an_extended_curve_in": "HSE06 and DD-r²SCAN", "Marcus's_barrier_eV": {"HSE06": 0.3, "DD-r²SCAN": 0.55, "HISS": 0.64, "r²SCAN": 0.08}, "emitted_light_eV": {"HSE06": 1.14, "DD-r²SCAN": 1.56, "HISS": 1.73, "r²SCAN": 0.58}, "its_width_at_0_K_eV": {"HSE06": 0.51, "DD-r²SCAN": 0.52, "HISS": 0.54}, "absorbed_light_that_frees_the_carrier_eV": {"HSE06": 3.27, "DD-r²SCAN": 3.77, "HISS": 4.07, "r²SCAN": 2.48}, "doubts_on_the_cross_section": "An attractive centre often captures much faster through its hydrogen-like states.", "direct_multiphonon_cross_section_at_300_K_cm²": {"HSE06": 1.9e-17, "DD-r²SCAN": 7.6e-20, "HISS": 1.5e-20, "r²SCAN": 4e-15}, "its_range_among_the_hybrids_in_decades": 3.1, "in_HSE06": {"coupling_eV_per_u½Å": 0.011, "coupling_taken_at": "La_Hf–N_O(-1)", "Sommerfeld_factor_at_300_K": 18.0, "coefficient_at_300_K_cm³_per_s": 1.4e-10, "cross_section_cm²": {"150 K": 8.6e-18, "450 K": 5.1e-17}, "its_activation_energy_near_300_K_eV": 0.05}}, "agreement_between_methods": {"the_level_lies": {"in the gap's lower half": "HSE06, DD-r²SCAN, HISS and r²SCAN"}, "the_lower_barrier_on_the_curves_is": {"the hole's": "HSE06, DD-r²SCAN, HISS and r²SCAN"}, "the_electron's_capture_is": {"inverted": "HSE06, DD-r²SCAN, HISS and r²SCAN"}, "the_hole's_capture_is": {"inverted": "HSE06, DD-r²SCAN, HISS and r²SCAN"}, "range_of_λ_among_the_hybrids_as_percent_of_its_mean": 10}, "atoms_in_HSE06": {"orbital_that_takes_the_carrier": "By Löwdin's projections at x = 0.5 and one k-point, which can make like atoms differ, it has 60% on N1 (mostly p), 8% on La1 (mostly d) and 5% on Zr1 (mostly d), and 1% on the half of the atoms that is furthest from the defect.", "bonds_and_near_distances_that_change_most_Å_from_-1_to_-2": ["Zr1–N1 2.221 → 2.073", "Zr2–N1 2.257 → 2.153", "Hf1–O12 2.134 → 2.218", "Zr1–O11 2.179 → 2.262", "Hf1–N1 2.152 → 2.070", "Zr2–O10 2.175 → 2.249"], "columns": "atom | place at x = 0, in Å from the defect's middle | move to x = 1, in Å | moments at x = 0 and 1, in μB | Bader charges likewise", "nearest_atoms": ["La1 | -0.69 0.78 -0.66 | 0.00 -0.02 -0.02 | 0.08 0.00 | 2.17 2.15", "N1 | 0.69 -0.78 0.66 | -0.01 0.05 0.01 | 0.69 0.00 | -1.29 -1.71", "Hf1 | 2.05 -1.65 -0.77 | -0.06 0.04 0.08 | 0.02 0.00 | 2.73 2.71", "O1 | -1.59 2.58 -1.59 | 0.01 0.05 0.01 | 0.02 0.00 | -1.35 -1.36", "Zr1 | 1.74 0.74 1.89 | -0.06 -0.09 -0.04 | 0.03 0.00 | 2.69 2.64", "Zr2 | -0.98 -1.71 1.86 | 0.10 0.05 -0.04 | 0.02 0.00 | 2.70 2.67", "O4 | 1.26 1.81 -1.56 | -0.01 0.02 -0.03 | 0.00 0.00 | -1.36 -1.36", "O6 | -2.31 -0.42 -2.04 | -0.01 -0.01 -0.01 | 0.00 0.00 | -1.38 -1.38", "O7 | 0.45 -0.69 3.13 | -0.02 0.02 0.06 | 0.03 0.00 | -1.38 -1.38", "O9 | 3.32 -0.30 0.54 | 0.02 -0.03 0.01 | 0.01 0.00 | -1.38 -1.38", "O11 | 1.18 1.67 3.78 | -0.02 0.01 0.01 | 0.00 0.00 | -1.38 -1.38", "O12 | 3.79 -2.67 -1.46 | -0.02 0.00 0.00 | 0.00 0.00 | -1.38 -1.38"]}, "curves_in_HSE06": {"columns": "x | Q in u½Å | the cell's energy in eV above its own minimum, of La_Hf–N_O(-1) | of La_Hf–N_O(-2). Brackets mark a point that the curve leaves out, as one charge's electrons are changing their state there or before it, and a dash one that wasn't obtained.", "points": ["-1.91 | -4.99 | 2.596 | 5.956", "-0.90 | -2.36 | 0.595 | 2.701", "-0.43 | -1.13 | 0.137 | 1.571", "0.00 | 0.00 | 0.000 | 0.789", "0.25 | 0.65 | 0.047 | 0.452", "0.50 | 1.31 | 0.190 | 0.204", "0.75 | 1.96 | 0.429 | 0.052", "1.00 | 2.61 | 0.766 | 0.000", "1.41 | 3.69 | 1.527 | 0.149", "1.82 | 4.76 | (2.468) | 0.613", "2.23 | 5.82 | (3.379) | 1.415", "2.64 | 6.89 | – | 2.619"]}, "host_crystal": {"primitive_cell_Å": ["0.0000 5.0511 0.0000", "-0.0077 0.0000 5.0781", "5.2654 0.0000 -0.0080"], "supercell_matrix": [[-2, 1, -1], [1, -2, -1], [-1, -2, 1]], "nearest_image_Å": 12.5, "means_over_directions_in_r²SCAN": {"optical_permittivity": 4.88, "static_permittivity": 23.6, "mean_longitudinal_optical_phonon_meV": 83}, "masses_of_one_band_and_valley_in_HSE06": {"electron": {"density_of_states": 1.8, "harmonic_mean": 1.8}, "hole": {"density_of_states": 2.5, "harmonic_mean": 1.7}}}, "notes_on_the_results": {"notes_with_values_in_HSE06_unless_they_name_another_method": ["La_Hf–N_O(-1) is never the lowest charge (a negative U), by at least 0.18 eV: 0 and -2 are equal at 2.33 eV from the valence band's edge, though their lowest states and its own aren't all on one kind of site.", "This La_Hf–N_O(-2) lies 0.04 eV above the lowest that was found at that charge, which lies on site 3 of O's 4 kinds (2 Hf and 2 Zr at a mean 2.19 Å in the crystal). The level between the two charges' lowest states, which needs a change of site, is at 2.15 eV from the valence band's edge.", "In the search for starts this pair at -1 and -2 lay above its separated parts at every Fermi level, so there it isn't bound, and would last only while they can't move."]}, "run_times": ["HSE06 relaxation and search for lower electronic states in our DFT code, 3 runs (144 atoms): 29 to 34 s each on one H100.", "HSE06 in our DFT code: both charges' relaxations, the points of both curves, and the searches for lower electronic states (144 atoms): 224 s on one H100.", "HSE06 relaxation of the perfect supercell, and band edges in the primitive cell, in our DFT code (144 atoms): 24 s on one H200.", "HSE06 electron–phonon couplings with the band edges in our DFT code (144 atoms): 154 s on one H100.", "DD-r²SCAN in our DFT code: both charges' relaxations, the points of both curves, and the searches for lower electronic states (144 atoms): 272 s on one H100.", "DD-r²SCAN relaxation of the perfect supercell, and band edges in the primitive cell, in our DFT code (144 atoms): 24 s on one H200.", "HISS in our DFT code: both charges' relaxations, the points of both curves, and the searches for lower electronic states (144 atoms): 295 s on one H100.", "HISS relaxation of the perfect supercell, and band edges in the primitive cell, in our DFT code (144 atoms): 34 s on one H200.", "r²SCAN in our DFT code: both charges' relaxations, the points of both curves, and the searches for lower electronic states (144 atoms): 910 s on 32 vCPUs (Intel Xeon 6975P-C).", "r²SCAN relaxation of the perfect supercell, and band edges in the primitive cell, in our DFT code (144 atoms): 17 s on 32 vCPUs (AMD EPYC)."]}